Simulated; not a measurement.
{"formula": "TaNbMn2", "space_group": "P4/mmm", "property": "phonon-limited electrical resistivity", "method": {"name": "Harmonic phonons and their coupling to the electrons by linear response in r²SCAN, without spin–orbit coupling, and then the Boltzmann equation, whose result our own script scales to the converged plasma energy", "program": "dft", "known_error": "In our tests it gave 0.35 to 1.6 times the measured resistivities of 37 compounds, and typically 0.85 times."}, "notes": ["Ta and Nb are ordered here on sites with like surroundings, over which a real sample may mix them at random. The resistivity is the ordered model's. Scattering by disorder is left out, and can far outweigh the phonons', so the disordered alloy's may be many times higher.", "The mesh of phonons stands for a supercell 12 Å wide. The electrons' smearing of 0.4 eV, with which the phonons were calculated, can hide a weak charge-density wave. For the sums over the Fermi surface, the phonons and their coupling were interpolated onto a much denser mesh.", "The resistivity that is given without an axis is the inverse of the conductivity's mean over directions, the mean free path is a mean too, and the plasma energy a root mean square.", "The mean free path isn't scaled to the converged plasma energy, and its convergence with the mesh for the Fermi surface wasn't checked. With an eighth of the points on the mesh for the Fermi surface, the resistivity comes out within 1%, and the wire's differs by under 1%. The full mesh's density of states is within 3% of the converged one. The phonons' own mesh wasn't refined.", "Spin–orbit coupling is left out, which may matter with Ta.", "In our tests on 20 superconductors, λ in r²SCAN was typically 1.5 times the value inferred from experiment."], "caution": "Some of these results are doubtful; see the notes after them.", "structure": {"cell": {"a": 3.047, "c": 6.098}, "sites": [["Ta", "1a", 0, 0, 0], ["Nb", "1b", 0, 0, 0.5], ["Mn", "2h", 0.5, 0.5, 0.2495]], "relaxed_in": "r²SCAN", "starting_structure": "a calculated one from the Alexandria database"}, "values": {"resistivity_300K_microohm_cm": 5.1, "resistivity_by_axis_300K_microohm_cm": {"a": 5.0, "c": 5.0}, "resistivity_rise_300K_percent_per_K": 0.39, "resistivity_77K_microohm_cm": 0.5, "resistivity_of_8nm_wire_along_best_of_three_axes_300K_microohm_cm": 23, "current_weighted_mean_free_path_300K_nm": 34, "drude_lifetime_300K_fs": 41, "electronic_thermal_conductivity_by_wiedemann_franz_300K_W_per_m_K": 150, "plasma_energy_eV": 4.9, "plasma_energy_by_axis_eV": {"a": 4.9, "c": 4.9}, "root_mean_square_fermi_speed_1e6_m_per_s": 0.71, "states_of_both_spins_at_fermi_level_per_eV_per_atom": 0.26, "electron_phonon_coupling_lambda": 0.13, "transport_electron_phonon_coupling": 0.12, "phonon_energy_below_which_half_of_the_transport_coupling_lies_meV": 29, "phonon_energy_below_which_half_of_the_resistivity_at_77K_lies_meV": 18}, "ground_state": {"method": "r²SCAN", "program": "dft", "energy_above_hull_meV_per_atom": 32, "magnetic_order": "none"}, "notes_on_the_results": {"notes": ["The density of states is averaged over much less than 0.1 eV, and a mean over that range differs from it.", "In μΩ cm, the resistivity is 1207 times the transport coupling, λ_tr, over the square of the plasma energy in eV, times 0.91 for how fully 300 K excites the phonons, and times 0.89 for the rest: the current favours the states that scatter least, and the bands change within kT of the Fermi level. The rise with temperature and the value at 77 K are by Ziman's formula, which at 77 K lay 10 to 80% above the full Boltzmann equation in our tests.", "The wire is a square one along a, the best of three directions at right angles, whose walls scatter every electron diffusely. Wires in other directions may differ: in our two tests on cubic metals, they gave up to 7% more in NiAl, and about twice as much in ReO₃."]}, "run_times": {"this_property": ["r²SCAN single point (4 atoms, 192 k-points): 5 s on 4 vCPUs (Intel Xeon).", "r²SCAN relaxation (4 atoms, 648 k-points, 4 steps): 12 s on 4 vCPUs (Intel Xeon).", "r²SCAN relaxation (4 atoms, 3,584 k-points, 3 steps): 25 s on 16 vCPUs (Intel Xeon).", "r²SCAN DFPT electron–phonon coupling with its ground state, Boltzmann resistivity and Eliashberg equations (4 atoms, 864 k-points, 32-point q-mesh, 10,976-point fine k- and q-mesh): 4.5 min on 60 vCPUs (Intel Xeon).", "Together these used 4.7 vCPU-hours."]}}